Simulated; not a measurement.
{"property": "migration barrier of a dopant or an impurity", "host": "C", "host_structure": "diamond-cubic", "guest": "Sb", "defect": "interstitial Sb", "charge": 0, "unpaired_electrons": 1, "choice_of_charge": "A rough first look in r²SCAN tried the charges +3, +1, 0 and −1. This one was taken as the lowest of those over part of the gap. It needn't be the stable one at a given Fermi level.", "definition": "The highest point of the lowest path that was found on which the guest can travel without end in at least one direction, counted from the defect's lowest form (a form is a relaxed local minimum), at a fixed charge and spin. As for diffusion in equilibrium, the path needn't pass through that form, though a guest that starts there has to get out of it first. The guest may take a host atom's site while that atom stays beside it (within 3.3 Å for the lowest form, unless the path has a lower one, and about 4.7 Å on the way, or 0.3 Å more in the larger cell). It leaves out the energy to form the defect, and any trapping at others.", "method": "Plane-wave PAW DFT in our DFT code, on the host's r²SCAN lattice, with the supercell fixed and all atoms free. Forms were relaxed from many starts and joined by climbing-image elastic bands, in r²SCAN at 420 eV, in 128 sites with one mean-value k-point. The search then went on from its low forms and hops in 432 sites with the Γ point. In all it took 268 relaxations and 373 bands in r²SCAN. r²SCAN's barrier is from single points on the deciding structures, at 520 eV with one mean-value k-point. HSE06's adds to each of those the change from r²SCAN to HSE06 in the 128-site cell, where both relaxed the forms and the bands. HSE06 had no search of its own. The number of unpaired electrons was held, and a path on which it changes could be lower. There is no zero-point, thermal, spin–orbit or added dispersion term.", "known_errors": "Against measured barriers of interstitials, r²SCAN missed 13 in covalent semiconductors, mostly silicon, by 0.11 eV on average (at worst 0.75 too low); 5 of H, Li and He in TiO₂, SnO₂ and In₂O₃ by 0.42 eV on average (at worst 1.15 too low); and 10 loosely measured ones, most in nitrides, by 0.43 eV on average (at worst 1.15 too low). HSE06 did about as well. None was of a halogen or in HfO₂, ZrO₂ or Al₂O₃, and a measured barrier can include trapping or be along a harder direction. The search can miss a lower form or path. A second one, with other random starts and twice the effort, moved 3 of 97 barriers by over 0.1 eV. VASP, on the same structures, came within 0.02 eV of 18 r²SCAN barriers of closed-shell defects in hosts with a gap, on average, and 0.11 at worst.", "migration_barrier_eV": {"r2SCAN": 5.75, "HSE06": 5.82}, "r2SCAN_barrier_is_for_travel": "in all three dimensions, to within about 0.05 eV", "directions": {"about": "These are r²SCAN's as relaxed, and those by extent count from form A. Directions and planes are in the conventional cell, and stand for their equivalents, which together may span more dimensions than one path does. All but the lowest had a lighter search, and so are upper bounds.", "r2SCAN_barriers_by_extent_of_travel_eV": {"in all three dimensions": 5.79}, "if_it_never_rests_on_a_host_site": {"r2SCAN_barrier_eV": 5.38, "from_a_form_whose_r2SCAN_energy_is_eV": 1.77, "which_is": "Sb 0.8 Å from a site of C, with a displaced C atom 2.6 Å from it. Nearest to the guest are 6 C at 2.06 to 2.15 Å."}}, "path": {"about": "Structures and energies here are r²SCAN's as relaxed, before the final single points, and energies count from form A. A letter stands for all of a form's copies by symmetry, and a hop may be taken either way. Up to five of the lowest forms are listed, with those on the path. Other atoms than those named may lie well off their sites.", "forms": {"A": {"r2SCAN_energy_eV": 0.0, "is": "Sb 0.3 Å from a site of C, with a displaced C atom 2.5 Å from it. Nearest to the guest are 5 C at 1.97 to 2.03 Å and 1 C at 2.41 Å."}, "B": {"r2SCAN_energy_eV": 0.25, "is": "Sb on a site of C, with a displaced C atom 2.5 Å from it. Nearest to the guest are 5 C at 1.89 to 2.11 Å."}, "C": {"r2SCAN_energy_eV": 1.77, "is": "Sb 0.8 Å from a site of C, with a displaced C atom 2.6 Å from it. Nearest to the guest are 6 C at 2.06 to 2.15 Å."}, "D": {"r2SCAN_energy_eV": 1.85, "is": "Sb 0.7 Å from a site of C, with a displaced C atom 2.5 Å from it. Nearest to the guest are 6 C at 1.99 to 2.15 Å and 1 C at 2.37 Å."}, "E": {"r2SCAN_energy_eV": 2.04, "is": "Sb on a site of C, with a displaced C atom 2.0 Å from it. Nearest to the guest are 5 C at 1.90 to 1.97 Å."}, "F": {"r2SCAN_energy_eV": 2.28, "is": "Sb 0.3 Å from a site of C, with a displaced C atom 3.3 Å from it. Nearest to the guest are 4 C at 1.85 to 2.04 Å and 1 C at 2.24 Å."}, "G": {"r2SCAN_energy_eV": 2.28, "is": "Sb on a site of C, with a displaced C atom 2.3 Å from it. Nearest to the guest are 4 C at 1.87 to 1.95 Å."}, "H": {"r2SCAN_energy_eV": 2.51, "is": "Sb on a site of C, with a displaced C atom 2.0 Å from it. Nearest to the guest are 5 C at 1.89 to 2.02 Å."}, "I": {"r2SCAN_energy_eV": 2.73, "is": "Sb 0.7 Å from a site of C, with a displaced C atom 3.5 Å from it. Nearest to the guest are 6 C at 1.99 to 2.16 Å and 1 C at 2.40 Å."}, "J": {"r2SCAN_energy_eV": 2.97, "is": "Sb 0.7 Å from a site of C, with a displaced C atom 2.6 Å from it. Nearest to the guest are 6 C at 2.08 to 2.17 Å."}, "K": {"r2SCAN_energy_eV": 3.56, "is": "Sb 0.3 Å from a site of C, with a displaced C atom 2.8 Å from it. Nearest to the guest are 4 C at 1.88 to 1.99 Å and 1 C at 2.24 Å."}, "L": {"r2SCAN_energy_eV": 3.73, "is": "Sb 0.7 Å from a site of C, with a displaced C atom 3.5 Å from it. Nearest to the guest are 5 C at 2.00 to 2.09 Å and 2 C at 2.35 to 2.42 Å."}, "M": {"r2SCAN_energy_eV": 4.04, "is": "Sb 0.6 Å from a site of C, with a displaced C atom 2.6 Å from it. Nearest to the guest are 6 C at 1.97 to 2.15 Å and 1 C at 2.36 Å."}, "N": {"r2SCAN_energy_eV": 4.14, "is": "Sb 0.6 Å from a site of C, with a displaced C atom 3.4 Å from it. Nearest to the guest are 6 C at 1.99 to 2.14 Å and 1 C at 2.41 Å."}}, "hops": [{"hop": 1, "between": ["A", "B"], "largest_moves": "C by 1.1 Å", "r2SCAN_energies_along_it_eV": [0.0, 0.59, 1.44, 3.73, 0.25]}, {"hop": 2, "between": ["H", "B"], "largest_moves": "C by 0.6 Å and C by 0.5 Å", "r2SCAN_energies_along_it_eV": [2.51, 2.64, 1.59, 0.5, 0.25]}, {"hop": 3, "between": ["H", "G"], "largest_moves": "C by 0.8 Å", "r2SCAN_energies_along_it_eV": [2.51, 2.81, 3.56, 2.72, 2.28]}, {"hop": 4, "between": ["G", "F"], "largest_moves": "C by 1.0 Å", "r2SCAN_energies_along_it_eV": [2.28, 2.74, 3.95, 2.92, 2.28]}, {"hop": 5, "between": ["F", "K"], "largest_moves": "C by 0.5 Å and C by 0.5 Å", "r2SCAN_energies_along_it_eV": [2.28, 2.79, 4.04, 3.74, 3.56]}, {"hop": 6, "between": ["K", "M"], "largest_moves": "C by 1.0 Å", "r2SCAN_energies_along_it_eV": [3.56, 4.5, 5.81, 4.57, 4.04], "is_the_highest": true, "its_moments_or_occupations_change_on_the_way": true}, {"hop": 7, "between": ["M", "I"], "largest_moves": "C by 0.6 Å and C by 0.5 Å", "r2SCAN_energies_along_it_eV": [4.04, 4.18, 4.36, 3.4, 2.73]}, {"hop": 8, "between": ["I", "N"], "largest_moves": "C by 0.8 Å and C by 0.8 Å", "r2SCAN_energies_along_it_eV": [2.73, 3.96, 5.27, 5.74, 4.14]}, {"hop": 9, "between": ["N", "L"], "largest_moves": "C by 0.7 Å", "r2SCAN_energies_along_it_eV": [4.14, 4.44, 4.84, 4.2, 3.73]}, {"hop": 10, "between": ["L", "J"], "largest_moves": "C by 0.9 Å", "r2SCAN_energies_along_it_eV": [3.73, 4.73, 3.58, 3.31, 2.97]}], "a_sequence_of_hops_that_repeats": [1, 2, 3, 4, 5, 6, 7, 8, 9, 10, 10, 9, 8, 7, 6, 5, 4, 3, 2, 1], "at_the_highest_saddle": "Nearest to the guest are 6 C at 1.89 to 2.29 Å."}, "r2SCAN_as_relaxed_by_sites_in_the_supercell_eV": {"128": 5.75, "432": 5.79, "128, for the larger cell's form and saddle": 5.66}, "structures": {"about": "The cells are the host's r²SCAN ones. The atoms are those within 4.5 Å of the guest, in Å from it, as r²SCAN relaxed them. The saddle needn't lie beside the lowest form.", "space_group": "Fd-3m (227)", "conventional_cell_ang": [[3.56, 0.0, 0.0], [0.0, 3.56, 0.0], [0.0, 0.0, 3.56]], "supercell_ang": [[0.0, 10.68, 10.68], [10.68, 0.0, 10.68], [10.68, 10.68, 0.0]], "lowest_form": ["Sb 0.00 0.00 0.00", "C 0.82 1.26 -1.26", "C -1.27 -0.85 -1.24", "C -1.27 1.24 0.85", "C 1.35 0.59 1.40", "C 1.35 -1.40 -0.59", "C -0.31 -1.69 1.69", "C 1.83 -1.57 0.64", "C 1.83 -0.64 1.57", "C -2.06 -1.64 -0.22", "C -2.06 0.22 1.64", "C 1.61 2.11 -0.29", "C 1.61 0.29 -2.11", "C -0.30 -1.64 -2.09", "C -0.30 2.09 1.64", "C 2.45 1.24 0.62", "C 2.45 -0.62 -1.24", "C -1.13 -2.50 0.70", "C -1.13 -0.70 2.50", "C 0.62 -2.49 -1.21", "C 0.62 1.21 2.49", "C -2.03 0.18 -2.01", "C -2.03 2.01 -0.18", "C -0.21 2.02 -2.02", "C -2.91 -0.70 0.70", "C 0.65 -0.68 -2.92", "C 0.65 2.92 0.68", "C -1.11 1.09 -2.88", "C -1.11 2.88 -1.09", "C -2.90 1.08 -1.08", "C 3.31 0.20 -0.20", "C -0.21 -3.36 -0.20", "C -0.21 0.20 3.36", "C 0.66 -2.54 2.54", "C -0.23 0.20 -3.79", "C -0.23 3.79 -0.20", "C -3.79 0.19 -0.19", "C 2.64 -0.94 2.64", "C 2.64 -2.64 0.94", "C -2.93 -2.52 -1.08", "C -2.93 1.08 2.52", "C 2.49 2.95 -1.13", "C 2.49 1.13 -2.95", "C -1.14 -2.51 -2.94", "C -1.14 2.94 2.51", "C 1.59 -3.46 1.69", "C 1.59 -1.69 3.46", "C 0.67 2.91 -2.91", "C -2.92 -0.70 -2.89", "C -2.92 2.89 0.70", "C 3.35 -1.57 -2.01", "C 3.35 2.01 1.57", "C 1.56 2.01 3.38", "C 1.56 -3.38 -2.01", "C -2.01 -3.39 1.59", "C -2.01 -1.59 3.39", "C 3.55 -1.76 1.76", "C 4.25 -0.74 0.74", "C 0.69 -4.26 0.71", "C 0.69 -0.71 4.26", "C 1.56 -1.58 -3.78", "C 1.56 3.78 1.58", "C 3.36 2.00 -2.00", "C -3.79 -1.59 1.59", "C -2.01 -3.38 -1.98", "C -2.01 1.98 3.38"], "highest_saddle": ["Sb 0.00 0.00 0.00", "C 0.59 -0.16 1.79", "C -1.30 0.71 -1.22", "C 0.80 -1.38 -1.17", "C -1.27 -1.37 0.85", "C 1.58 1.41 -0.29", "C -0.47 1.64 1.54", "C -0.28 1.48 -2.04", "C 1.61 -0.41 -2.01", "C -2.13 1.50 -0.24", "C 1.89 -0.44 1.76", "C 0.65 2.33 -1.12", "C -2.16 -0.37 1.58", "C 1.59 -2.19 -0.16", "C -0.32 0.11 2.70", "C 2.48 0.51 -1.11", "C -1.23 2.44 0.63", "C -1.40 0.77 2.32", "C -0.29 -2.26 1.70", "C -2.05 -0.35 -1.97", "C 2.52 -1.30 0.74", "C -0.22 -2.17 -1.95", "C 0.65 0.51 -2.86", "C -2.05 -2.18 -0.14", "C -2.99 0.53 0.67", "C 0.65 -1.56 2.73", "C 0.65 -3.07 0.75", "C -0.26 3.23 -0.22", "C -1.12 -1.26 -2.83", "C -2.92 -1.26 -1.05", "C 2.41 2.25 0.71", "C 3.36 -0.38 -0.18", "C -1.12 -3.05 -1.04", "C 0.59 2.30 2.47", "C 2.57 0.50 2.60", "C -0.24 -0.38 -3.73", "C -0.06 -0.69 3.74", "C 1.52 3.16 1.60", "C -3.84 -0.37 -0.19", "C -1.14 2.34 -2.90", "C -2.99 2.35 -1.09", "C -0.24 -3.95 -0.15", "C 3.35 1.39 1.62", "C 1.55 1.36 3.41", "C 2.47 -1.28 -2.88", "C 1.54 3.20 -1.98", "C 2.46 -3.08 -1.04", "C -2.95 -1.26 2.53", "C -2.94 0.52 -2.86", "C 3.35 1.39 -1.98", "C -2.09 3.26 1.59", "C 0.64 4.07 0.71", "C -1.16 -3.12 2.55", "C 0.65 -3.07 -2.85", "C -2.12 1.46 3.39", "C 1.54 1.40 -3.74", "C -2.05 3.21 -1.98", "C -2.94 -3.08 0.73", "C 4.23 0.50 0.72", "C 3.38 -2.20 1.63", "C 2.44 2.29 -2.85", "C -1.14 4.10 -1.09", "C -3.85 1.42 1.60", "C 3.34 -2.17 -1.95", "C 1.64 -2.29 3.47", "C -2.03 1.41 -3.75"]}, "warnings_in_any_run_including_those_set_aside": {"cutoff_below_recommended": "The cutoff of 420 eV is below the recommended 500 eV.", "changed_spin": "The magnetic moment of an atom or the cell changed by 0.1 Bohr magnetons between two SCF runs.", "lost_moment": "At image 3 and the last end point: An atom or the cell lost its initial magnetic moment.", "changed_order": "The magnetic order differs from the initial order or from that of an earlier SCF run.", "neb_electronic_states": "The barrier may be based on energies from two different electronic states.", "neb_end_point": "The last end point is at least 0.389 eV higher than another geometry on the same side of the energy maximum, so the barrier from this end point is underestimated.", "band_order_not_read": "Two electronic states cross at the path's highest point."}, "run_times": ["a first look at one charge, with several r²SCAN relaxations side by side, in our DFT code (129 atoms): 250 s on 16 vCPUs (AMD EPYC).", "a stretch of the search, which is many r²SCAN relaxations and elastic bands, in our DFT code, 13 runs (129 to 433 atoms): 3,855 to 6,943 s each on 16 vCPUs (AMD EPYC).", "r²SCAN single point, in our DFT code, 2 runs (129 atoms): 12 to 13 s each on 16 vCPUs (AMD EPYC).", "r²SCAN single point, at the higher cutoff and on the finer mesh, in our DFT code, 4 runs (433 atoms): 115 to 273 s each on 16 vCPUs (AMD EPYC).", "relaxations in r²SCAN and then in HSE06, in our DFT code (129 atoms): 137 s on 16 vCPUs (AMD EPYC).", "elastic bands in r²SCAN and then in HSE06, with their ends' relaxations, in our DFT code, 3 runs (129 atoms): 573 to 900 s each on 16 vCPUs (AMD EPYC).", "HSE06 single point, in our DFT code (129 atoms): 69 s on 16 vCPUs (AMD EPYC)."]}